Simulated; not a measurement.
{"formula": "RbGdMgSe3", "space_group": "Cmcm", "property": "magnetic ground state among collinear orders", "method": {"name": "r²SCAN+rVV10", "program": "dft", "known_error": "On compounds whose moments are Gd's in our tests, it told rightly whether a magnet has a net moment or is an antiferromagnet in 74 of 88, and gave a net moment to 14 of the 68 antiferromagnets. Its competing phases and elements may have used any of our builds. Put on one zero, their energies agreed within 0.13 meV per atom in nine of ten, but about one magnetic run in fifty ended in another state."}, "notes": ["The moments are spins alone, and a site's is that within a sphere whose radius is about 0.4 of its atom's shortest bond.", "The gap in r²SCAN+rVV10 is typically 20 to 30% too narrow, by our tests."], "caution": "Some of these results are doubtful; see the notes after them.", "structure": {"cell": {"a": 4.254, "b": 15.002, "c": 11.187}, "sites": [["Rb", "4c", 0, 0.2583, 0.25], ["Gd", "4a", 0, 0, 0], ["Mg", "4c", 0, 0.5388, 0.25], ["Se", "4c", 0, 0.9401, 0.25], ["Se", "8f", 0, 0.375, 0.5567]], "relaxed_in": "r²SCAN+rVV10", "starting_structure": "a calculated one from the Alexandria database"}, "values": {"magnetic_order": "antiferromagnetic", "kind_of_order_is_decided_in_this_method": true, "net_moment_μB_per_formula_unit": 0.0, "site_moments_μB": {"Gd": [6.99, -6.99]}, "list_of_orders": [{"order": "the ground state's order (spins opposed in all of the Gd–Gd pairs at 4.25 Å, all at 5.59 Å and half at 7.80 Å)", "energy_meV_per_magnetic_atom": -2.7}, {"order": "spins opposed in all of the Gd–Gd pairs at 4.25 Å, half at 5.59 Å and half at 7.80 Å", "energy_meV_per_magnetic_atom": -2.1}, {"order": "spins opposed in all of the Gd–Gd pairs at 4.25 Å, none at 5.59 Å and half at 7.80 Å", "energy_meV_per_magnetic_atom": -1.5}, {"order": "spins opposed in none of the Gd–Gd pairs at 4.25 Å, all at 5.59 Å and all at 7.80 Å", "energy_meV_per_magnetic_atom": -1.2}, {"order": "parallel spins", "energy_meV_per_magnetic_atom": 0}]}, "ground_state": {"method": "r²SCAN+rVV10", "program": "dft", "energy_above_hull_meV_per_atom": 40}, "notes_on_the_results": {"notes": ["By their coarse meshes of k-points, the list's energies can be several meV off.", "Spins are opposed in all of the Gd–Gd pairs at 4.25 Å and in all at 5.59 Å. The spins form alternating (112) layers, 3.3 Å apart. The pairs that Se bridges at over 140° are Gd–Se–Gd at 5.59 Å (144°), all opposed.", "This is the lowest state found from nine collinear starts. The list's distances and energies, per Gd, are from rougher runs with fewer k-points, on the structure relaxed from parallel spins. With the full k-points, and relaxed only where that promised a gain, this state lies 2.5 meV per Gd below parallel spins. Relaxing this order promised next to no gain, so its structure is the one to which the parallel start relaxed. The list leaves out further states, from −1.2 up."]}}